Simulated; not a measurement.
{"series": "On HfF₄(100), one Hf atom takes one CH₃ after another", "what_changes": "their number", "about": "These values are gathered from the members' own records, and the series may have further members that aren't given here. A pair of members is compared in the methods that have both. The methods disagree on it if two put it in opposite orders, each by more than any stated margin, and it's otherwise too close to tell if one is within that margin. Signs are counted likewise. A percentage is null where the mean size is within the margin. Agreement between methods doesn't show that they're right.", "quantities": [{"quantity": "the energy to take up the last ligand from its acid, in eV", "methods_and_checks": ["A model of a step in thermal atomic layer etching. Materials and reagents are varied systematically, so this pair needn't be a known or workable etch. Each value is the energy of its equation's right side less the left, so a large positive one is a very unfavourable step. What isn't in square brackets is a gas. Each gas is the one written molecule, though some would condense or form dimers, as those of Al and Ga do strongly. Plane-wave PAW DFT, with no zero-point terms. Learned potentials proposed the structures, r²SCAN+rVV10 converged them, and any other method is a single point on those. RPBE has no dispersion term, so can put a state that dispersion binds, as it does a large adsorbed molecule, far too high. This sort missed our check against the temperatures at which chlorosilanes and TiCl₄ begin to etch fluoride powders, which tests only an order. Over 17 cases, the energy of an atom's whole removal from one flat face in r²SCAN+rVV10 put 28 of 38 like pairs (74%) in the measured order, where the mark was 75% and chance gives 50%. Those cases rest on seven slabs, and no other ligand or sort of surface was tested. With two or more ligands on the atom, one search alone can miss a far lower form. "], "members": [{"member": "1", "note": "[surface] + CH₄ → [Hf with 1 CH₃] + HF.", "r²SCAN+rVV10": 2.35, "HSE06-D3(BJ)": 2.19, "rev-vdW-DF2": 2.3, "RPBE": 2.38, "ωB97M-V": 2.26}, {"member": "2", "note": "[Hf with 1 CH₃] + CH₄ → [Hf with 2 CH₃] + HF. With 2 CH₃, a form with a ligand on a neighbouring atom may lie lower.", "r²SCAN+rVV10": 2.63, "HSE06-D3(BJ)": 2.48, "rev-vdW-DF2": 2.55, "RPBE": 2.7, "ωB97M-V": 2.52}, {"member": "3", "note": "[Hf with 2 CH₃] + CH₄ → [Hf with 3 CH₃] + HF. With 2 CH₃, a form with a ligand on a neighbouring atom may lie lower. With 3 CH₃, a form with a ligand on a neighbouring atom may lie lower.", "r²SCAN+rVV10": 3.13, "HSE06-D3(BJ)": 2.98, "rev-vdW-DF2": 3.07, "RPBE": 3.35, "ωB97M-V": 3.09}, {"member": "4", "note": "[Hf with 3 CH₃] + CH₄ → [Hf with 4 CH₃] + HF. With 3 CH₃, a form with a ligand on a neighbouring atom may lie lower. With 4 CH₃, 1 CH₃ lies under the surface, and no way there was calculated. So that state's energy isn't that of binding on top. By DFT, the surface with 4 CH₃ on its Hf atom and 4 F fewer is metastable by about 0.3 eV.", "r²SCAN+rVV10": 3.05, "HSE06-D3(BJ)": 2.91, "rev-vdW-DF2": 2.94, "ωB97M-V": 2.99}]}, {"quantity": "the energy for the atom to leave with its ligands, in eV", "methods_and_checks": ["A model of a step in thermal atomic layer etching. Materials and reagents are varied systematically, so this pair needn't be a known or workable etch. Each value is the energy of its equation's right side less the left, so a large positive one is a very unfavourable step. What isn't in square brackets is a gas. Each gas is the one written molecule, though some would condense or form dimers, as those of Al and Ga do strongly. Plane-wave PAW DFT, with no zero-point terms. Learned potentials proposed the structures, r²SCAN+rVV10 converged them, and any other method is a single point on those. RPBE has no dispersion term, so can put a state that dispersion binds, as it does a large adsorbed molecule, far too high. This sort missed our check against the temperatures at which chlorosilanes and TiCl₄ begin to etch fluoride powders, which tests only an order. Over 17 cases, the energy of an atom's whole removal from one flat face in r²SCAN+rVV10 put 28 of 38 like pairs (74%) in the measured order, where the mark was 75% and chance gives 50%. Those cases rest on seven slabs, and no other ligand or sort of surface was tested. With two or more ligands on the atom, one search alone can miss a far lower form. "], "members": [{"member": "1", "note": "[Hf with 1 CH₃] → [vacancy] + HfF₃(CH₃).", "r²SCAN+rVV10": 3.57, "HSE06-D3(BJ)": 3.19, "rev-vdW-DF2": 2.59, "RPBE": 0.62, "ωB97M-V": 3.63}, {"member": "2", "note": "[Hf with 2 CH₃] → [vacancy] + HfF₂(CH₃)₂. With 2 CH₃, a form with a ligand on a neighbouring atom may lie lower.", "r²SCAN+rVV10": 3.37, "HSE06-D3(BJ)": 3.0, "rev-vdW-DF2": 2.41, "RPBE": 0.27, "ωB97M-V": 3.47}, {"member": "3", "note": "[Hf with 3 CH₃] → [vacancy] + HfF(CH₃)₃. With 3 CH₃, a form with a ligand on a neighbouring atom may lie lower.", "r²SCAN+rVV10": 2.77, "HSE06-D3(BJ)": 2.43, "rev-vdW-DF2": 1.82, "RPBE": -0.62, "ωB97M-V": 2.85}, {"member": "4", "note": "[Hf with 4 CH₃] → [vacancy] + Hf(CH₃)₄. With 4 CH₃, 1 CH₃ lies under the surface, and no way there was calculated. So that state's energy isn't that of binding on top. By DFT, the surface with 4 CH₃ on its Hf atom and 4 F fewer is metastable by about 0.3 eV.", "r²SCAN+rVV10": 2.34, "HSE06-D3(BJ)": 2.01, "rev-vdW-DF2": 1.45, "ωB97M-V": 2.42}]}, {"quantity": "the energy of the whole removal from this site, in eV", "methods_and_checks": ["A model of a step in thermal atomic layer etching. Materials and reagents are varied systematically, so this pair needn't be a known or workable etch. Each value is the energy of its equation's right side less the left, so a large positive one is a very unfavourable step. What isn't in square brackets is a gas. Each gas is the one written molecule, though some would condense or form dimers, as those of Al and Ga do strongly. Plane-wave PAW DFT, with no zero-point terms. Learned potentials proposed the structures, r²SCAN+rVV10 converged them, and any other method is a single point on those. RPBE has no dispersion term, so can put a state that dispersion binds, as it does a large adsorbed molecule, far too high. This sort missed our check against the temperatures at which chlorosilanes and TiCl₄ begin to etch fluoride powders, which tests only an order. Over 17 cases, the energy of an atom's whole removal from one flat face in r²SCAN+rVV10 put 28 of 38 like pairs (74%) in the measured order, where the mark was 75% and chance gives 50%. Those cases rest on seven slabs, and no other ligand or sort of surface was tested. With two or more ligands on the atom, one search alone can miss a far lower form. "], "members": [{"member": "1", "note": "[surface] + CH₄ → [vacancy] + HfF₃(CH₃) + HF.", "r²SCAN+rVV10": 5.93, "HSE06-D3(BJ)": 5.38, "rev-vdW-DF2": 4.9, "RPBE": 3.0, "ωB97M-V": 5.89}, {"member": "2", "note": "[surface] + 2 CH₄ → [vacancy] + HfF₂(CH₃)₂ + 2 HF.", "r²SCAN+rVV10": 8.35, "HSE06-D3(BJ)": 7.67, "rev-vdW-DF2": 7.26, "RPBE": 5.35, "ωB97M-V": 8.24}, {"member": "3", "note": "[surface] + 3 CH₄ → [vacancy] + HfF(CH₃)₃ + 3 HF.", "r²SCAN+rVV10": 10.88, "HSE06-D3(BJ)": 10.08, "rev-vdW-DF2": 9.74, "RPBE": 7.82, "ωB97M-V": 10.71}, {"member": "4", "note": "[surface] + 4 CH₄ → [vacancy] + Hf(CH₃)₄ + 4 HF.", "r²SCAN+rVV10": 13.5, "HSE06-D3(BJ)": 12.57, "rev-vdW-DF2": 12.31, "RPBE": 10.36, "ωB97M-V": 13.27}], "agreement": {"margin": 0.03, "all methods but RPBE": {"on_each_member's_sign": {"agree": 4, "disagree": 0}, "on_each_pair's_order": {"agree": 6, "disagree": 0}}, "all methods": {"on_each_member's_sign": {"agree": 4, "disagree": 0}, "on_each_pair's_order": {"agree": 6, "disagree": 0}}, "HSE06-D3(BJ) against r²SCAN+rVV10": {"on_each_member's_sign": {"agree": 4, "disagree": 0}, "on_each_pair's_order": {"agree": 6, "disagree": 0}, "mean_difference": -0.74, "mean_absolute_difference_as_percent_of_the_mean_size": 7.7, "mean_absolute_difference_in_changes_between_members_as_percent_of_their_mean_size": 5.0}, "rev-vdW-DF2 against r²SCAN+rVV10": {"on_each_member's_sign": {"agree": 4, "disagree": 0}, "on_each_pair's_order": {"agree": 6, "disagree": 0}, "mean_difference": -1.11, "mean_absolute_difference_as_percent_of_the_mean_size": 11.5, "mean_absolute_difference_in_changes_between_members_as_percent_of_their_mean_size": 2.1}, "ωB97M-V against r²SCAN+rVV10": {"on_each_member's_sign": {"agree": 4, "disagree": 0}, "on_each_pair's_order": {"agree": 6, "disagree": 0}, "mean_difference": -0.137, "mean_absolute_difference_as_percent_of_the_mean_size": 1.4, "mean_absolute_difference_in_changes_between_members_as_percent_of_their_mean_size": 2.5}, "RPBE against r²SCAN+rVV10": {"on_each_member's_sign": {"agree": 4, "disagree": 0}, "on_each_pair's_order": {"agree": 6, "disagree": 0}, "mean_difference": -3.03, "mean_absolute_difference_as_percent_of_the_mean_size": 31.4, "mean_absolute_difference_in_changes_between_members_as_percent_of_their_mean_size": 2.7}}}, {"quantity": "the energy of the whole removal from the bulk crystal, in eV", "methods_and_checks": ["A model of a step in thermal atomic layer etching. Materials and reagents are varied systematically, so this pair needn't be a known or workable etch. Each value is the energy of its equation's right side less the left, so a large positive one is a very unfavourable step. What isn't in square brackets is a gas. Each gas is the one written molecule, though some would condense or form dimers, as those of Al and Ga do strongly. Plane-wave PAW DFT, with no zero-point terms. Learned potentials proposed the structures, r²SCAN+rVV10 converged them, and any other method is a single point on those. RPBE has no dispersion term, so can put a state that dispersion binds, as it does a large adsorbed molecule, far too high. This sort missed our check against the temperatures at which chlorosilanes and TiCl₄ begin to etch fluoride powders, which tests only an order. Over 17 cases, the energy of an atom's whole removal from one flat face in r²SCAN+rVV10 put 28 of 38 like pairs (74%) in the measured order, where the mark was 75% and chance gives 50%. Those cases rest on seven slabs, and no other ligand or sort of surface was tested. With two or more ligands on the atom, one search alone can miss a far lower form. "], "members": [{"member": "1", "note": "[Hf's share of the crystal] + CH₄ → HfF₃(CH₃) + HF.", "r²SCAN+rVV10": 5.0, "HSE06-D3(BJ)": 4.53, "rev-vdW-DF2": 4.18, "RPBE": 2.68, "ωB97M-V": 4.98}, {"member": "2", "note": "[Hf's share of the crystal] + 2 CH₄ → HfF₂(CH₃)₂ + 2 HF.", "r²SCAN+rVV10": 7.43, "HSE06-D3(BJ)": 6.83, "rev-vdW-DF2": 6.55, "RPBE": 5.03, "ωB97M-V": 7.33}, {"member": "3", "note": "[Hf's share of the crystal] + 3 CH₄ → HfF(CH₃)₃ + 3 HF.", "r²SCAN+rVV10": 9.96, "HSE06-D3(BJ)": 9.24, "rev-vdW-DF2": 9.03, "RPBE": 7.5, "ωB97M-V": 9.8}, {"member": "4", "note": "[Hf's share of the crystal] + 4 CH₄ → Hf(CH₃)₄ + 4 HF.", "r²SCAN+rVV10": 12.58, "HSE06-D3(BJ)": 11.73, "rev-vdW-DF2": 11.59, "RPBE": 10.04, "ωB97M-V": 12.35}], "agreement": {"margin": 0.03, "all methods but RPBE": {"on_each_member's_sign": {"agree": 4, "disagree": 0}, "on_each_pair's_order": {"agree": 6, "disagree": 0}}, "all methods": {"on_each_member's_sign": {"agree": 4, "disagree": 0}, "on_each_pair's_order": {"agree": 6, "disagree": 0}}, "HSE06-D3(BJ) against r²SCAN+rVV10": {"on_each_member's_sign": {"agree": 4, "disagree": 0}, "on_each_pair's_order": {"agree": 6, "disagree": 0}, "mean_difference": -0.66, "mean_absolute_difference_as_percent_of_the_mean_size": 7.5, "mean_absolute_difference_in_changes_between_members_as_percent_of_their_mean_size": 5.0}, "rev-vdW-DF2 against r²SCAN+rVV10": {"on_each_member's_sign": {"agree": 4, "disagree": 0}, "on_each_pair's_order": {"agree": 6, "disagree": 0}, "mean_difference": -0.905, "mean_absolute_difference_as_percent_of_the_mean_size": 10.4, "mean_absolute_difference_in_changes_between_members_as_percent_of_their_mean_size": 2.2}, "ωB97M-V against r²SCAN+rVV10": {"on_each_member's_sign": {"agree": 4, "disagree": 0}, "on_each_pair's_order": {"agree": 6, "disagree": 0}, "mean_difference": -0.127, "mean_absolute_difference_as_percent_of_the_mean_size": 1.5, "mean_absolute_difference_in_changes_between_members_as_percent_of_their_mean_size": 2.7}, "RPBE against r²SCAN+rVV10": {"on_each_member's_sign": {"agree": 4, "disagree": 0}, "on_each_pair's_order": {"agree": 6, "disagree": 0}, "mean_difference": -2.43, "mean_absolute_difference_as_percent_of_the_mean_size": 27.8, "mean_absolute_difference_in_changes_between_members_as_percent_of_their_mean_size": 2.8}}}, {"quantity": "the energy to take up the last ligand from another reagent, in eV", "methods_and_checks": ["A model of a step in thermal atomic layer etching. Materials and reagents are varied systematically, so this pair needn't be a known or workable etch. Each value is the energy of its equation's right side less the left, so a large positive one is a very unfavourable step. What isn't in square brackets is a gas. Each gas is the one written molecule, though some would condense or form dimers, as those of Al and Ga do strongly. Plane-wave PAW DFT, with no zero-point terms. Learned potentials proposed the structures, r²SCAN+rVV10 converged them, and any other method is a single point on those. RPBE has no dispersion term, so can put a state that dispersion binds, as it does a large adsorbed molecule, far too high. This sort missed our check against the temperatures at which chlorosilanes and TiCl₄ begin to etch fluoride powders, which tests only an order. Over 17 cases, the energy of an atom's whole removal from one flat face in r²SCAN+rVV10 put 28 of 38 like pairs (74%) in the measured order, where the mark was 75% and chance gives 50%. Those cases rest on seven slabs, and no other ligand or sort of surface was tested. With two or more ligands on the atom, one search alone can miss a far lower form. "], "members": [{"member": "1", "note": "[surface] + Al(CH₃)₃ → [Hf with 1 CH₃] + AlF(CH₃)₂.", "r²SCAN+rVV10": 0.18, "HSE06-D3(BJ)": 0.15, "rev-vdW-DF2": 0.2, "RPBE": 0.32, "ωB97M-V": 0.14}, {"member": "2", "note": "[Hf with 1 CH₃] + Al(CH₃)₃ → [Hf with 2 CH₃] + AlF(CH₃)₂. With 2 CH₃, a form with a ligand on a neighbouring atom may lie lower.", "r²SCAN+rVV10": 0.46, "HSE06-D3(BJ)": 0.44, "rev-vdW-DF2": 0.45, "RPBE": 0.64, "ωB97M-V": 0.4}, {"member": "3", "note": "[Hf with 2 CH₃] + Al(CH₃)₃ → [Hf with 3 CH₃] + AlF(CH₃)₂. With 2 CH₃, a form with a ligand on a neighbouring atom may lie lower. With 3 CH₃, a form with a ligand on a neighbouring atom may lie lower.", "r²SCAN+rVV10": 0.96, "HSE06-D3(BJ)": 0.94, "rev-vdW-DF2": 0.96, "RPBE": 1.29, "ωB97M-V": 0.97}, {"member": "4", "note": "[Hf with 3 CH₃] + Al(CH₃)₃ → [Hf with 4 CH₃] + AlF(CH₃)₂. With 3 CH₃, a form with a ligand on a neighbouring atom may lie lower. With 4 CH₃, 1 CH₃ lies under the surface, and no way there was calculated. So that state's energy isn't that of binding on top. By DFT, the surface with 4 CH₃ on its Hf atom and 4 F fewer is metastable by about 0.3 eV.", "r²SCAN+rVV10": 0.88, "HSE06-D3(BJ)": 0.87, "rev-vdW-DF2": 0.84, "ωB97M-V": 0.87}]}, {"quantity": "the energy of the whole removal from this site by that reagent, in eV", "methods_and_checks": ["A model of a step in thermal atomic layer etching. Materials and reagents are varied systematically, so this pair needn't be a known or workable etch. Each value is the energy of its equation's right side less the left, so a large positive one is a very unfavourable step. What isn't in square brackets is a gas. Each gas is the one written molecule, though some would condense or form dimers, as those of Al and Ga do strongly. Plane-wave PAW DFT, with no zero-point terms. Learned potentials proposed the structures, r²SCAN+rVV10 converged them, and any other method is a single point on those. RPBE has no dispersion term, so can put a state that dispersion binds, as it does a large adsorbed molecule, far too high. This sort missed our check against the temperatures at which chlorosilanes and TiCl₄ begin to etch fluoride powders, which tests only an order. Over 17 cases, the energy of an atom's whole removal from one flat face in r²SCAN+rVV10 put 28 of 38 like pairs (74%) in the measured order, where the mark was 75% and chance gives 50%. Those cases rest on seven slabs, and no other ligand or sort of surface was tested. With two or more ligands on the atom, one search alone can miss a far lower form. "], "members": [{"member": "1", "note": "[surface] + Al(CH₃)₃ → [vacancy] + HfF₃(CH₃) + AlF(CH₃)₂.", "r²SCAN+rVV10": 3.75, "HSE06-D3(BJ)": 3.34, "rev-vdW-DF2": 2.79, "RPBE": 0.94, "ωB97M-V": 3.77}, {"member": "2", "note": "[surface] + 2 Al(CH₃)₃ → [vacancy] + HfF₂(CH₃)₂ + 2 AlF(CH₃)₂.", "r²SCAN+rVV10": 4.01, "HSE06-D3(BJ)": 3.6, "rev-vdW-DF2": 3.06, "RPBE": 1.23, "ωB97M-V": 4.01}, {"member": "3", "note": "[surface] + 3 Al(CH₃)₃ → [vacancy] + HfF(CH₃)₃ + 3 AlF(CH₃)₂.", "r²SCAN+rVV10": 4.37, "HSE06-D3(BJ)": 3.96, "rev-vdW-DF2": 3.44, "RPBE": 1.64, "ωB97M-V": 4.36}, {"member": "4", "note": "[surface] + 4 Al(CH₃)₃ → [vacancy] + Hf(CH₃)₄ + 4 AlF(CH₃)₂.", "r²SCAN+rVV10": 4.82, "HSE06-D3(BJ)": 4.42, "rev-vdW-DF2": 3.9, "RPBE": 2.12, "ωB97M-V": 4.8}], "agreement": {"margin": 0.03, "all methods but RPBE": {"on_each_member's_sign": {"agree": 4, "disagree": 0}, "on_each_pair's_order": {"agree": 6, "disagree": 0}}, "all methods": {"on_each_member's_sign": {"agree": 4, "disagree": 0}, "on_each_pair's_order": {"agree": 6, "disagree": 0}}, "HSE06-D3(BJ) against r²SCAN+rVV10": {"on_each_member's_sign": {"agree": 4, "disagree": 0}, "on_each_pair's_order": {"agree": 6, "disagree": 0}, "mean_difference": -0.408, "mean_absolute_difference_as_percent_of_the_mean_size": 9.6, "mean_absolute_difference_in_changes_between_members_as_percent_of_their_mean_size": 0.8}, "rev-vdW-DF2 against r²SCAN+rVV10": {"on_each_member's_sign": {"agree": 4, "disagree": 0}, "on_each_pair's_order": {"agree": 6, "disagree": 0}, "mean_difference": -0.94, "mean_absolute_difference_as_percent_of_the_mean_size": 22.2, "mean_absolute_difference_in_changes_between_members_as_percent_of_their_mean_size": 3.9}, "ωB97M-V against r²SCAN+rVV10": {"on_each_member's_sign": {"agree": 4, "disagree": 0}, "on_each_pair's_order": {"agree": 6, "disagree": 0}, "mean_difference": -0.0025, "mean_absolute_difference_as_percent_of_the_mean_size": 0.3, "mean_absolute_difference_in_changes_between_members_as_percent_of_their_mean_size": 3.6}, "RPBE against r²SCAN+rVV10": {"on_each_member's_sign": {"agree": 4, "disagree": 0}, "on_each_pair's_order": {"agree": 6, "disagree": 0}, "mean_difference": -2.75, "mean_absolute_difference_as_percent_of_the_mean_size": 65.0, "mean_absolute_difference_in_changes_between_members_as_percent_of_their_mean_size": 10.6}}}]}